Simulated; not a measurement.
{"formula": "Ca2(CO3)F2", "space_group": "Pbcn", "property": "spin–orbit splittings at the band edges", "method": {"name": "r²SCAN with spin–orbit coupling", "program": "dft", "known_error": "In our tests on 11 semiconductors with no atom heavier than tellurium, r²SCAN's split-off energies were typically 5% under the measured ones (in Carrier and Wei, arXiv:cond-mat/0403409), while its gaps are usually too narrow, and its spin splittings have had only one test against measurement (Sakano et al., arXiv:1205.3005)."}, "notes": ["The bands, and so the gap, were made self-consistent with spin–orbit coupling, with no atom moved.", "The crystal has an inversion, which with time reversal keeps every level twofold, so no band's spins are split.", "Coordinates of k are in the reciprocal axes of the conventional cell.", "The remaining notes are on the crystal's structure and ground state.", "The gap in r²SCAN is typically 20 to 30% too narrow, by our tests."], "values": {"r²SCAN_gap_without_the_coupling_eV": 6.01, "r²SCAN_gap_with_the_coupling_eV": 6.01, "valence_top_at": "near k = (0, 0.42, 0)", "conduction_bottom_at": "Γ", "valence_spin_splitting_meV": 0, "valence_spin_splitting_coefficient_α_eV_Å": 0, "conduction_spin_splitting_meV": 0, "conduction_spin_splitting_coefficient_α_eV_Å": 0}, "structure": {"cell": {"a": 7.618, "b": 7.537, "c": 6.494}, "sites": [["Ca", "8d", 0.1759, 0.1613, 0.0344], ["C", "4c", 0, 0.5281, 0.25], ["O", "4c", 0, 0.6998, 0.25], ["O", "8d", 0.1329, 0.4446, 0.1785], ["F", "8d", 0.1199, 0.1211, 0.3979]], "relaxed_in": "r²SCAN", "starting_structure": "a measured one from the Crystallography Open Database"}, "ground_state": {"method": "r²SCAN", "program": "dft", "energy_above_hull_meV_per_atom": 10, "magnetic_order": "none"}, "notes_on_the_results": {"notes": ["Without the coupling, neither edge is a threefold level that lies clear of the other bands, so no split-off energy is given."]}, "run_times": {"this_property": ["r²SCAN+SOC single point with band energies (32 atoms, 36 k-points, with a search for the band edges over many further k-points): 25 s on 16 vCPUs (AMD EPYC)."]}}